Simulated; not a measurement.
{"formula": "Ni3Mo2O8(TeO3)", "space_group": "C2/m", "property": "infrared spectrum", "method": {"name": "r²SCAN+U (U = 2.4 eV on Ni and 2.7 eV on Mo), from the harmonic vibrations at Γ and the Born charges, with those charges from Berry phases, and with the electronic permittivity in HSE06", "program": "dft", "known_error": "In our tests of r²SCAN on 200 measured infrared and Raman lines of 41 crystals, half of the frequencies were within 1.6% and nine in ten within 7%, soft ones worst, but no intensity was compared with a measurement; none of those tests was on a magnet."}, "notes": ["In our tests HSE06's electronic permittivity was 5% below the measured one in MnO, and 7 to 25% below PBEsol+U's in four oxides.", "By symmetry, the optical modes are 28Ag + 23Bg, seen in Raman spectra alone; and 21Au + 27Bu, seen in infrared spectra alone.", "Only a few kinds of bond are examined in naming a mode's motion, so it may also stretch others.", "The lines are at their harmonic, transverse frequencies. Stability away from Γ wasn't calculated. Intensities are areas, averaged over directions and for a mole of the formula as it's written. A relative one has the largest as 100, and is null where symmetry forbids the line. Brackets give the direction of the field that is absorbed. Only the main shares of the kinetic energy are given.", "The values leave out spin–orbit coupling.", "The remaining notes are on the crystal's structure and ground state.", "In our tests on oxides of divalent Mn or Ni, the gap in r²SCAN with a U was mostly too narrow, by up to 1.8 eV.", "r²SCAN+U can choose the wrong magnetic order, or give one to a crystal that really has none."], "structure": {"cell": {"a": 9.581, "b": 8.772, "c": 10.097, "beta": 103.41}, "sites": [["Ni", "4i", 0.2391, 0, 0.8901], ["Ni", "8j", 0.2379, 0.1755, 0.6322], ["Mo", "4g", 0, 0.2856, 0], ["Mo", "4i", 0.4667, 0, 0.2628], ["Te", "4i", 0.0841, 0, 0.3154], ["O", "4i", 0.1191, 0, 0.692], ["O", "4i", 0.3682, 0, 0.6052], ["O", "4i", 0.3943, 0, 0.0642], ["O", "8j", 0.1157, 0.1633, 0.9429], ["O", "8j", 0.1195, 0.3461, 0.1698], ["O", "8j", 0.1269, 0.3436, 0.6969], ["O", "8j", 0.1349, 0.1657, 0.4325]], "relaxed_in": "r²SCAN+U (U = 2.4 eV on Ni and 2.7 eV on Mo)", "starting_structure": "a measured one from the Crystallography Open Database"}, "values": {"infrared_active_lines": 48, "strongest_line_cm-1": 598, "its_intensity_km_per_mol": 2492, "total_intensity_km_per_mol": 12366, "highest_polar_longitudinal_frequency_cm-1": 984, "lines": [{"frequency_cm-1": 78, "symmetry": "Bg", "relative_intensity": null, "raman_active": true, "kinetic_energy": "Mo 40%, Ni 27%, O 26%"}, {"frequency_cm-1": 80, "symmetry": "Ag", "relative_intensity": null, "raman_active": true, "kinetic_energy": "Te 29%, Ni 28%, Mo 22%"}, {"frequency_cm-1": 85, "symmetry": "Au (∥ b)", "relative_intensity": 0, "raman_active": false, "kinetic_energy": "Te 44%, Ni 24%, O 17%"}, {"frequency_cm-1": 87, "symmetry": "Bu (⊥ b)", "relative_intensity": 0, "raman_active": false, "kinetic_energy": "Mo 43%, O 25%, Ni 21%"}, {"frequency_cm-1": 100, "symmetry": "Bg", "relative_intensity": null, "raman_active": true, "kinetic_energy": "Mo 51%, Ni 31%, O 18%"}, {"frequency_cm-1": 111, "symmetry": "Bg", "relative_intensity": null, "raman_active": true, "kinetic_energy": "Te 69%, O 19%"}, {"frequency_cm-1": 116, "symmetry": "Au (∥ b)", "relative_intensity": 0, "raman_active": false, "kinetic_energy": "Mo 40%, Ni 40%, O 19%"}, {"frequency_cm-1": 126, "symmetry": "Bu (⊥ b)", "relative_intensity": 2, "raman_active": false, "kinetic_energy": "Te 50%, Mo 20%, O 19%"}, {"frequency_cm-1": 129, "symmetry": "Ag", "relative_intensity": null, "raman_active": true, "kinetic_energy": "Te 76%"}, {"frequency_cm-1": 133, "symmetry": "Au (∥ b)", "relative_intensity": 0, "raman_active": false, "kinetic_energy": "O 46%, Ni 46%"}, {"frequency_cm-1": 140, "symmetry": "Bu (⊥ b)", "relative_intensity": 0, "raman_active": false, "kinetic_energy": "Te 39%, Mo 28%, O 16%"}, {"frequency_cm-1": 142, "symmetry": "Ag", "relative_intensity": null, "raman_active": true, "kinetic_energy": "Te 43%, Mo 27%, O 19%"}, {"frequency_cm-1": 150, "symmetry": "Bg", "relative_intensity": null, "raman_active": true, "kinetic_energy": "O 47%, Ni 44%"}, {"frequency_cm-1": 152, "symmetry": "Bg", "relative_intensity": null, "raman_active": true, "kinetic_energy": "O 77%, Ni 17%"}, {"frequency_cm-1": 155, "symmetry": "Ag", "relative_intensity": null, "raman_active": true, "kinetic_energy": "Mo 50%, Ni 29%, O 19%"}, {"frequency_cm-1": 162, "symmetry": "Bg", "relative_intensity": null, "raman_active": true, "kinetic_energy": "O 69%, Mo 27%"}, {"frequency_cm-1": 167, "symmetry": "Au (∥ b)", "relative_intensity": 0, "raman_active": false, "kinetic_energy": "Ni 49%, O 41%"}, {"frequency_cm-1": 181, "symmetry": "Bg", "relative_intensity": null, "raman_active": true, "kinetic_energy": "Ni 54%, O 39%"}, {"frequency_cm-1": 183, "symmetry": "Ag", "relative_intensity": null, "raman_active": true, "kinetic_energy": "Ni 33%, Mo 31%, O 30%"}, {"frequency_cm-1": 187, "symmetry": "Bu (⊥ b)", "relative_intensity": 0, "raman_active": false, "kinetic_energy": "O 69%, Mo 18%"}, {"frequency_cm-1": 188, "symmetry": "Ag", "relative_intensity": null, "raman_active": true, "kinetic_energy": "Ni 49%, O 40%"}, {"frequency_cm-1": 197, "symmetry": "Bu (⊥ b)", "relative_intensity": 1, "raman_active": false, "kinetic_energy": "Ni 51%, O 23%"}, {"frequency_cm-1": 200, "symmetry": "Au (∥ b)", "relative_intensity": 0, "raman_active": false, "kinetic_energy": "O 87%"}, {"frequency_cm-1": 206, "symmetry": "Bg", "relative_intensity": null, "raman_active": true, "kinetic_energy": "Ni 43%, O 43%"}, {"frequency_cm-1": 209, "symmetry": "Ag", "relative_intensity": null, "raman_active": true, "kinetic_energy": "O 56%, Ni 31%"}, {"frequency_cm-1": 216, "symmetry": "Bu (⊥ b)", "relative_intensity": 2, "raman_active": false, "kinetic_energy": "O 62%, Ni 27%"}, {"frequency_cm-1": 218, "symmetry": "Au (∥ b)", "relative_intensity": 2, "raman_active": false, "kinetic_energy": "O 60%, Ni 34%"}, {"frequency_cm-1": 222, "symmetry": "Bu (⊥ b)", "relative_intensity": 0, "raman_active": false, "kinetic_energy": "Ni 64%, O 24%"}, {"frequency_cm-1": 224, "symmetry": "Ag", "relative_intensity": null, "raman_active": true, "kinetic_energy": "Ni 76%"}, {"frequency_cm-1": 227, "symmetry": "Bg", "relative_intensity": null, "raman_active": true, "kinetic_energy": "O 68%, Mo 20%"}, {"frequency_cm-1": 229, "symmetry": "Au (∥ b)", "relative_intensity": 0, "raman_active": false, "kinetic_energy": "O 77%, Ni 15%"}, {"frequency_cm-1": 236, "symmetry": "Bu (⊥ b)", "relative_intensity": 0, "raman_active": false, "kinetic_energy": "Ni 52%, Mo 20%, O 19%"}, {"frequency_cm-1": 250, "symmetry": "Bg", "relative_intensity": null, "raman_active": true, "kinetic_energy": "O 73%, Ni 22%"}, {"frequency_cm-1": 252, "symmetry": "Au (∥ b)", "relative_intensity": 3, "raman_active": false, "kinetic_energy": "Ni 68%, Mo 19%"}, {"frequency_cm-1": 254, "symmetry": "Ag", "relative_intensity": null, "raman_active": true, "kinetic_energy": "Ni 67%, Mo 18%"}, {"frequency_cm-1": 258, "symmetry": "Bu (⊥ b)", "relative_intensity": 3, "raman_active": false, "kinetic_energy": "Ni 58%, O 27%"}, {"frequency_cm-1": 259, "symmetry": "Bg", "relative_intensity": null, "raman_active": true, "kinetic_energy": "Ni 58%, O 24%, Mo 18%"}, {"frequency_cm-1": 263, "symmetry": "Au (∥ b)", "relative_intensity": 2, "raman_active": false, "kinetic_energy": "O 44%, Ni 33%, Mo 22%"}, {"frequency_cm-1": 264, "symmetry": "Ag", "relative_intensity": null, "raman_active": true, "kinetic_energy": "Ni 58%, O 33%"}, {"frequency_cm-1": 267, "symmetry": "Bu (⊥ b)", "relative_intensity": 8, "raman_active": false, "kinetic_energy": "O 76%"}, {"frequency_cm-1": 271, "symmetry": "Bg", "relative_intensity": null, "raman_active": true, "kinetic_energy": "O 44%, Ni 35%, Mo 21%"}, {"frequency_cm-1": 275, "symmetry": "Ag", "relative_intensity": null, "raman_active": true, "kinetic_energy": "O 69%, Ni 23%"}, {"frequency_cm-1": 278, "symmetry": "Bu (⊥ b)", "relative_intensity": 8, "raman_active": false, "kinetic_energy": "Ni 61%, O 24%"}, {"frequency_cm-1": 286, "symmetry": "Bg", "relative_intensity": null, "raman_active": true, "kinetic_energy": "O 82%, Mo 17%"}, {"frequency_cm-1": 302, "symmetry": "Ag", "relative_intensity": null, "raman_active": true, "kinetic_energy": "O 48%, Mo 29%, Ni 23%"}, {"frequency_cm-1": 304, "symmetry": "Bu (⊥ b)", "relative_intensity": 13, "raman_active": false, "kinetic_energy": "O 68%, Ni 24%"}, {"frequency_cm-1": 309, "symmetry": "Au (∥ b)", "relative_intensity": 9, "raman_active": false, "kinetic_energy": "O 85%"}, {"frequency_cm-1": 316, "symmetry": "Bu (⊥ b)", "relative_intensity": 0, "raman_active": false, "kinetic_energy": "O 53%, Mo 35%"}, {"frequency_cm-1": 316, "symmetry": "Ag", "relative_intensity": null, "raman_active": true, "kinetic_energy": "O 62%, Ni 31%"}, {"frequency_cm-1": 321, "symmetry": "Bg", "relative_intensity": null, "raman_active": true, "kinetic_energy": "O 66%, Ni 27%"}, {"frequency_cm-1": 328, "symmetry": "Au (∥ b)", "relative_intensity": 11, "raman_active": false, "kinetic_energy": "O 77%, Ni 17%"}, {"frequency_cm-1": 337, "symmetry": "Au (∥ b)", "relative_intensity": 5, "raman_active": false, "kinetic_energy": "O 85%"}, {"frequency_cm-1": 353, "symmetry": "Bu (⊥ b)", "relative_intensity": 18, "raman_active": false, "kinetic_energy": "O 83%, Mo 15%"}, {"frequency_cm-1": 358, "symmetry": "Ag", "relative_intensity": null, "raman_active": true, "kinetic_energy": "O 95%"}, {"frequency_cm-1": 360, "symmetry": "Bg", "relative_intensity": null, "raman_active": true, "kinetic_energy": "O 92%"}, {"frequency_cm-1": 366, "symmetry": "Ag", "relative_intensity": null, "raman_active": true, "kinetic_energy": "O 90%"}, {"frequency_cm-1": 367, "symmetry": "Bu (⊥ b)", "relative_intensity": 10, "raman_active": false, "kinetic_energy": "O 86%"}, {"frequency_cm-1": 372, "symmetry": "Au (∥ b)", "relative_intensity": 5, "raman_active": false, "kinetic_energy": "O 92%"}, {"frequency_cm-1": 380, "symmetry": "Au (∥ b)", "relative_intensity": 8, "raman_active": false, "kinetic_energy": "O 83%, Ni 16%"}, {"frequency_cm-1": 380, "symmetry": "Ag", "relative_intensity": null, "raman_active": true, "kinetic_energy": "O 90%"}, {"frequency_cm-1": 383, "symmetry": "Bu (⊥ b)", "relative_intensity": 1, "raman_active": false, "kinetic_energy": "O 87%"}, {"frequency_cm-1": 384, "symmetry": "Bg", "relative_intensity": null, "raman_active": true, "kinetic_energy": "O 89%"}, {"frequency_cm-1": 390, "symmetry": "Ag", "relative_intensity": null, "raman_active": true, "kinetic_energy": "O 87%"}, {"frequency_cm-1": 401, "symmetry": "Bg", "relative_intensity": null, "raman_active": true, "kinetic_energy": "O 97%"}, {"frequency_cm-1": 402, "symmetry": "Bu (⊥ b)", "relative_intensity": 4, "raman_active": false, "kinetic_energy": "O 89%"}, {"frequency_cm-1": 408, "symmetry": "Au (∥ b)", "relative_intensity": 0, "raman_active": false, "kinetic_energy": "O 96%"}, {"frequency_cm-1": 411, "symmetry": "Bg", "relative_intensity": null, "raman_active": true, "kinetic_energy": "O 91%"}, {"frequency_cm-1": 412, "symmetry": "Au (∥ b)", "relative_intensity": 2, "raman_active": false, "kinetic_energy": "O 98%"}, {"frequency_cm-1": 415, "symmetry": "Ag", "relative_intensity": null, "raman_active": true, "kinetic_energy": "O 88%"}, {"frequency_cm-1": 426, "symmetry": "Bg", "relative_intensity": null, "raman_active": true, "kinetic_energy": "O 92%"}, {"frequency_cm-1": 430, "symmetry": "Bu (⊥ b)", "relative_intensity": 21, "raman_active": false, "kinetic_energy": "O 88%"}, {"frequency_cm-1": 436, "symmetry": "Bu (⊥ b)", "relative_intensity": 13, "raman_active": false, "kinetic_energy": "O 90%"}, {"frequency_cm-1": 438, "symmetry": "Ag", "relative_intensity": null, "raman_active": true, "kinetic_energy": "O 89%"}, {"frequency_cm-1": 452, "symmetry": "Au (∥ b)", "relative_intensity": 10, "raman_active": false, "kinetic_energy": "O 93%"}, {"frequency_cm-1": 468, "symmetry": "Bu (⊥ b)", "relative_intensity": 5, "raman_active": false, "kinetic_energy": "O 93%"}, {"frequency_cm-1": 485, "symmetry": "Ag", "relative_intensity": null, "raman_active": true, "kinetic_energy": "O 93%"}, {"frequency_cm-1": 496, "symmetry": "Ag", "relative_intensity": null, "raman_active": true, "kinetic_energy": "O 96%"}, {"frequency_cm-1": 598, "symmetry": "Bu (⊥ b)", "relative_intensity": 100, "raman_active": false, "kinetic_energy": "O 87%"}, {"frequency_cm-1": 604, "symmetry": "Bg", "relative_intensity": null, "raman_active": true, "kinetic_energy": "O 86%", "motion": "stretches Mo–O"}, {"frequency_cm-1": 614, "symmetry": "Ag", "relative_intensity": null, "raman_active": true, "kinetic_energy": "O 92%"}, {"frequency_cm-1": 648, "symmetry": "Bu (⊥ b)", "relative_intensity": 2, "raman_active": false, "kinetic_energy": "O 94%", "motion": "stretches Mo–O"}, {"frequency_cm-1": 661, "symmetry": "Ag", "relative_intensity": null, "raman_active": true, "kinetic_energy": "O 91%", "motion": "stretches Mo–O"}, {"frequency_cm-1": 671, "symmetry": "Au (∥ b)", "relative_intensity": 20, "raman_active": false, "kinetic_energy": "O 93%", "motion": "stretches Mo–O"}, {"frequency_cm-1": 688, "symmetry": "Bu (⊥ b)", "relative_intensity": 29, "raman_active": false, "kinetic_energy": "O 88%", "motion": "stretches Mo–O"}, {"frequency_cm-1": 689, "symmetry": "Au (∥ b)", "relative_intensity": 24, "raman_active": false, "kinetic_energy": "O 89%"}, {"frequency_cm-1": 704, "symmetry": "Ag", "relative_intensity": null, "raman_active": true, "kinetic_energy": "O 94%", "motion": "stretches Mo–O"}, {"frequency_cm-1": 737, "symmetry": "Ag", "relative_intensity": null, "raman_active": true, "kinetic_energy": "O 88%", "motion": "stretches Mo–O"}, {"frequency_cm-1": 741, "symmetry": "Bg", "relative_intensity": null, "raman_active": true, "kinetic_energy": "O 90%"}, {"frequency_cm-1": 745, "symmetry": "Bu (⊥ b)", "relative_intensity": 13, "raman_active": false, "kinetic_energy": "O 88%"}, {"frequency_cm-1": 761, "symmetry": "Bu (⊥ b)", "relative_intensity": 17, "raman_active": false, "kinetic_energy": "O 90%", "motion": "stretches Mo–O"}, {"frequency_cm-1": 783, "symmetry": "Ag", "relative_intensity": null, "raman_active": true, "kinetic_energy": "O 91%"}, {"frequency_cm-1": 880, "symmetry": "Bg", "relative_intensity": null, "raman_active": true, "kinetic_energy": "O 85%, Mo 15%", "motion": "stretches Mo–O"}, {"frequency_cm-1": 894, "symmetry": "Au (∥ b)", "relative_intensity": 42, "raman_active": false, "kinetic_energy": "O 84%, Mo 16%", "motion": "stretches Mo–O"}, {"frequency_cm-1": 901, "symmetry": "Bg", "relative_intensity": null, "raman_active": true, "kinetic_energy": "O 84%, Mo 16%", "motion": "stretches Mo–O"}, {"frequency_cm-1": 921, "symmetry": "Bu (⊥ b)", "relative_intensity": 39, "raman_active": false, "kinetic_energy": "O 85%", "motion": "stretches Mo–O"}, {"frequency_cm-1": 934, "symmetry": "Au (∥ b)", "relative_intensity": 24, "raman_active": false, "kinetic_energy": "O 94%", "motion": "stretches Mo–O"}, {"frequency_cm-1": 938, "symmetry": "Ag", "relative_intensity": null, "raman_active": true, "kinetic_energy": "O 94%", "motion": "stretches Mo–O"}, {"frequency_cm-1": 940, "symmetry": "Bu (⊥ b)", "relative_intensity": 21, "raman_active": false, "kinetic_energy": "O 94%", "motion": "stretches Mo–O"}, {"frequency_cm-1": 960, "symmetry": "Ag", "relative_intensity": null, "raman_active": true, "kinetic_energy": "O 92%", "motion": "stretches Mo–O"}]}, "ground_state": {"method": "r²SCAN+U", "program": "dft", "energy_above_hull_meV_per_atom": 0, "magnetic_order": "antiferromagnetic"}, "notes_on_the_results": {"notes": ["The Born charges, as means over directions and each element's atoms, are 2.48 for Ni, 5.02 for Mo, 3.39 for Te and −1.90 for O. A line's dipole needn't follow from the mean Born charges, since their principal values run from 1.78 to 3.06 for Ni, from 2.41 to 4.14 for Te and from −3.62 to −0.67 for O."]}, "run_times": {"this_property": ["r²SCAN+U finite-difference Γ-point phonons with their ground state (68 atoms, 15 k-points, spin-polarised): 41 min on 16 vCPUs (AMD EPYC).", "r²SCAN+U single point with Berry-phase polarisation, 58 runs (68 atoms, 3×3×3 k-mesh, spin-polarised): 9.4 to 35 min each on 16 vCPUs, summing to 23 h.", "HSE06 single point (68 atoms, 6 k-points, spin-polarised): 2.1 min on 16 vCPUs (AMD EPYC).", "HSE06 DFPT permittivity and Born charges with their ground state (68 atoms, 6 k-points, spin-polarised): 1.8 h on 32 vCPUs (AMD EPYC).", "Together these used 436 vCPU-hours."]}}